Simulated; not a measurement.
{"formula": "CaTiTeO6", "space_group": "P312", "property": "surface energy and band edges", "of": {"face": "(1 1 -2 2)", "termination": "O, with 2 O at 0.86 Å beneath it as cut"}, "method": {"name": "r²SCAN on a slab, with HSE06 for the band edges that are marked so", "program": "dft", "known_error": "In our tests on ten faces, ionisation energies were on average 0.4 eV off in HSE06 and 0.8 in r²SCAN, and up to 1.1 and 1.7 too low (MgO), and seven faces' affinities 0.3 and 0.4 eV off on average, and up to 0.9 and 1.2; the surface energy is untested."}, "notes": ["The band edges are the crystal's own, and leave out the face's states in the gap.", "The cut isn't flat, but goes round some atoms.", "The cut breaks 6.2 Ca–O (2.40 Å), 3.1 Te–O (1.93 Å) and 3.1 Ti–O (1.97 Å) bonds per nm², for the two new faces together.", "The slab is bare and stoichiometric. A learned potential (PET-OMat) chose its cut and starting positions, from which r²SCAN relaxed it, with its middle held. A reconstruction may have been missed.", "The values leave out spin–orbit coupling.", "The remaining notes are on the crystal's structure and ground state.", "In a wide-gap oxide of Ti, V, Nb, Ta, Mo or W, the gap in r²SCAN is typically 0 to 15% below the measured edge of absorption, by our tests."], "structure": {"cell": {"a": 5.16, "c": 5.007}, "sites": [["Ca", "1a", 0, 0, 0], ["Ti", "1d", "1/3", "2/3", 0.5], ["Te", "1f", "2/3", "1/3", 0.5], ["O", "6l", 0.3758, 0.0061, 0.7131]], "relaxed_in": "r²SCAN", "starting_structure": "a calculated one, made by putting other elements into a structure from the Materials Project or the Crystallography Open Database and relaxing it with the learned potential PET-OMat", "slab": {"atoms": 81, "thickness_A": 16.2, "surface_cell": {"a": 7.19, "b": 8.94, "gamma": 90.0}}}, "values": {"surface_energy_J_per_m2": 1.01, "ionisation_energy_eV": 7.84, "electron_affinity_eV": 4.76, "ionisation_energy_hse06_eV": 8.65, "electron_affinity_hse06_eV": 4.36, "gap_at_face_eV": 2.51, "filled_surface_states_above_valence_top_eV": 0.57, "tensile_surface_stress_averaged_over_directions_N_per_m": 0.8, "outer_atoms_move_out_from_slab_middle_A": {"O": -0.12}}, "ground_state": {"method": "r²SCAN", "program": "dft", "energy_above_hull_meV_per_atom": 0, "magnetic_order": "none"}, "run_times": {"this_property": ["The learned potential PET-OMat, first guess at the structure, which DFT may not use (9 atoms): 7 s on 4 vCPUs (AMD EPYC).", "The learned potential PET-OMat, screening and relaxations of candidate slabs, 4 runs (at most 128 atoms): from 1.7 min (1 face) to 9.3 min (12 faces) on 16 vCPUs (AMD EPYC), summing to 15 min.", "r²SCAN single point, 10 runs: from 13 s (54 atoms, 6 k-points, cell with vacuum) to 2.5 min (54 atoms, 88 k-points, cell with vacuum) on 16 vCPUs (AMD EPYC), summing to 6.5 min.", "r²SCAN single point, 6 runs: from 9 s (9 atoms, 96 k-points) to 50 s (54 atoms, 4 k-points, cell with vacuum) on 4 vCPUs, summing to 2.2 min.", "r²SCAN relaxation in a fixed cell, 6 runs (cell with vacuum): from 24 s (36 atoms, 8 k-points, 6 steps) to 50 s (81 atoms, 6 k-points, 7 steps) on 16 vCPUs (AMD EPYC), summing to 3.8 min.", "r²SCAN single point with band energies, 3 runs (cell with vacuum): from 61 s (54 atoms, 12 k-points, bands at 22 k-points) to 81 s (81 atoms, 9 k-points, bands at 16 k-points) on 16 vCPUs (AMD EPYC), summing to 3.7 min.", "r²SCAN single point with band energies (9 atoms, 4×4×4 k-mesh, bands at 1 k-point): 5 s on 4 vCPUs (Intel Xeon).", "HSE06 single point with band energies (9 atoms, 4×4×4 k-mesh, bands at 2 k-points): 8 s on 16 vCPUs (AMD EPYC).", "HSE06 single point, 3 runs (cell with vacuum): from 60 s (36 atoms, 6 k-points) to 89 s (54 atoms, 6 k-points) on 16 vCPUs (AMD EPYC), summing to 3.6 min.", "Together these used 9.0 vCPU-hours.", "These runs were for 4 cuts of its faces together."]}}